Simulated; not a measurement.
{"formula": "Tl2Pb2Ge2O7", "space_group": "P-3m1", "property": "relaxed structure and formation energy", "method": {"name": "r²SCAN", "program": "dft", "known_error": "On oxides and halides in our tests, it missed measured formation enthalpies by 0.07 eV per atom and volumes by 1% on average. Its competing phases and elements may have used any of our builds. Put on one zero, their energies agreed within 0.13 meV per atom in nine of ten, but about one magnetic run in fifty ended in another state."}, "notes": ["The values with spin–orbit coupling rest on a further run, with no atom moved. All the others leave it out. In our tests on four compounds of Pb, formation energies lay 0.12 eV per atom below measured enthalpies on average without the coupling, and 0.03 below with it.", "The hull is built from a list of measured and predicted phases of these elements, in the same method. Most of those were relaxed by a learned potential and then loosely by DFT, which in a few left the potential's cell as it was.", "Without spin–orbit coupling, which lowers free atoms of Tl, Pb, Bi and Po, the cohesive energy is too high.", "A label such as O1 counts that element's sites, in the structure's order.", "The formation energy is relative to hcp Tl, fcc Pb, diamond Ge and O₂ molecules.", "Our list of phases has no other structure of this formula, so none was compared.", "The gap in r²SCAN is typically 20 to 30% too narrow, by our tests."], "structure": {"cell": {"a": 5.865, "c": 7.96}, "sites": [["Tl", "2d", "1/3", "2/3", 0.4165], ["Pb", "2d", "1/3", "2/3", 0.8827], ["Ge", "2c", 0, 0, 0.2235], ["O", "1a", 0, 0, 0], ["O", "6i", 0.1638, 0.8362, 0.71]], "relaxed_in": "r²SCAN", "before_relaxation": {"source": "a calculated one, made by putting other elements into a structure from the Materials Project or the Crystallography Open Database and relaxing it with the learned potential PET-OMat", "space_group": "P-3", "cell": {"a": 5.948, "c": 8.222}, "sites": [["Tl", "2d", "1/3", "2/3", 0.4177], ["Pb", "2d", "1/3", "2/3", 0.8811], ["Ge", "2c", 0, 0, 0.2193], ["O", "1a", 0, 0, 0], ["O", "6g", 0.1313, 0.3251, 0.714]]}}, "values": {"formation_energy_eV_per_atom": -1.431, "energy_above_hull_meV_per_atom": 17, "cohesive_energy_eV_per_atom": 4.31, "band_gap_eV": 2.93, "gap_is_direct": false, "least_direct_gap_eV": 3.01, "density_g_per_cm3": 7.57, "volume_Å3_per_atom": 18.24, "magnetic_order": "none", "formation_energy_with_spin_orbit_eV_per_atom": -1.366, "band_gap_with_spin_orbit_eV": 2.86, "least_direct_gap_with_spin_orbit_eV": 2.93, "dimensions_of_bonding": 3, "is_polar": false, "nearest_neighbours_Å": {"Ge–O": 1.75, "Pb–O": 2.2, "Tl–O": 2.9}, "neighbours": {"Tl": "9 O (3 at 2.90 and 6 at 3.10 Å)", "Pb": "3 O at 2.20 Å [PbO₃ trigonal pyramid]", "Ge": "4 O (3 at 1.75 and 1 at 1.78 Å) [GeO₄ tetrahedron]", "O1": "2 Ge at 1.78 Å (180° apart)", "O2": "1 Ge at 1.75 Å, 1 Pb at 2.20 Å (Ge–O–Pb 124°) and 3 Tl (1 at 2.90 and 2 at 3.10 Å)"}, "shortest_distances_of_other_pairs_Å": {"Pb–Ge": 3.49, "Ge–Ge": 3.56, "Tl–Tl": 3.64, "Tl–Pb": 3.71, "Tl–Ge": 3.72, "Pb–Pb": 3.87}, "lowest_mixture_of_other_formulas": [{"formula": "Tl8Ge5O14", "space_group": "R-3c", "share_of_atoms": 0.519, "formation_energy_eV_per_atom": -1.406, "structure_is_from": "the Materials Project"}, {"formula": "Pb3GeO5", "space_group": "P2_1", "share_of_atoms": 0.389, "formation_energy_eV_per_atom": -1.475, "structure_is_from": "the Materials Project"}, {"formula": "Pb5Ge3O11", "space_group": "P3", "share_of_atoms": 0.091, "formation_energy_eV_per_atom": -1.567, "structure_is_from": "the Materials Project"}], "energy_above_that_mixture_meV_per_atom": 17}, "notes_on_the_results": {"notes": ["DFT reaches this structure both by itself and after a learned potential has taken the relaxation's first steps. No distortion of lower symmetry was looked for, except any that an order of spins or orbitals brings, so the crystal may be unstable against one.", "The crystal's relaxation began in space group P-3 with 13 atoms in the primitive cell, and ended within 0.03 Å of the higher symmetry of space group P-3m1.", "Through its 9 O, Tl shares faces with 3 Tl and 1 Pb, edges with 3 Pb and 3 Ge, and corners with 6 Tl and 3 Ge. Through its 3 O, Pb shares a face with 1 Tl, edges with 3 Tl, and corners with 3 Ge. Through its 4 O, Ge shares edges with 3 Tl, and corners with 3 Tl, 3 Pb and 1 Ge (Ge–O–Ge 180°).", "No moments survive from a start with parallel spins.", "The band gap is indirect, from M to K. The least direct gap lies at a point near k = (0.32, 0.32, 0). Here k is in the reciprocal axes of the conventional cell."]}, "run_times": {"relaxation_and_ground_state": ["The learned potential PET-MAD, first guess at the structure, which DFT may not use (13 atoms): 10 s on 4 vCPUs (AMD EPYC).", "r²SCAN single point, 3 runs (13 atoms): from 6 s (24 k-points) to 11 s (36 k-points, spin-polarised) on 4 vCPUs (Intel Xeon), summing to 28 s.", "r²SCAN relaxation, 3 runs (13 atoms): from 9 s (24 k-points, 5 steps) to 16 s (48 k-points, 7 steps) on 4 vCPUs (Intel Xeon), summing to 40 s.", "r²SCAN relaxation (13 atoms, 192 k-points, 2 steps): 7 s on 16 vCPUs (Intel Xeon).", "r²SCAN single point with band energies, 2 runs (13 atoms, 48 k-points): 5 s (bands at 75 k-points) and 10 s (bands at 73 k-points) on 16 vCPUs.", "r²SCAN single point with band energies (13 atoms, 48 k-points, bands at 63 k-points): 21 s on 4 vCPUs (Intel Xeon).", "r²SCAN+SOC single point with band energies (13 atoms, 24 k-points, bands at 12 k-points): 5 s on 16 vCPUs (AMD EPYC).", "Together these used 14 vCPU-minutes."]}}